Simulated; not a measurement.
{"material": "amorphous Al₉₃Sr₇ oxynitride with 30% N", "family": "amorphous high-κ oxides", "design": {"base": "Al", "second": "Sr", "second_percent": 7, "third": null, "third_percent": 0, "fourth": null, "fourth_percent": 0, "nitrogen": 30}, "nominal_atomic_percent": {"Al": 40.9, "N": 16.81, "O": 39.22, "Sr": 3.08}, "method": "One cell of this glass, which learned potentials quenched from the melt and DFT then relaxed. One cell's values scatter about the glass's. Springs kept the hot anions from pairing. So fast a quench leaves more disorder than a real glass has, and the composition may really crystallise or unmix. VASP then calculated the cells in r²SCAN+rVV10 at one k-point, without spin. A cell counts as relaxed if no force is over 0.15 eV/Å. A learned potential proposes how the ions follow a strain or a field, and directions in which it slides are pinned. That can leave one cell's modulus a fifth too high. The moduli are Voigt's averages, an upper bound. Neighbours are counted within 1.32 times the cation's usual distance to its three nearest anions, and their means are over the cations. The mean bond length averages each kind of bond's median. The formation energy is from the elements' crystals and molecules, whose runs had their own cutoff and k-meshes, with no correction. The electrons' responses are plain r²SCAN's. The spectrum is of independent electrons on a finer mesh, with the empty bands raised by HSE06's shift. Tauc's line is fitted where α is 30,000 to 200,000 per cm, and no gap is given where it ends well below the cells' lowest transitions. The index is at 633 nm, from ε∞ in a finite field, with that spectrum's dispersion.", "check_against_measurements": {"summary": "Against measurements on dense films and bulk glasses of oxides and oxynitrides, this method's mean error, and its root-mean-square error in a change, were: density 1% low and 5% (45 cases); Young's modulus 18% low and 21% (29 cases); index 1% high and 3% (34 cases); dielectric constant κ 3% low and 37% (76 cases); Tauc gap 13% low and 23% (31 cases, and 1 with no value). Over amorphous materials of all sorts, they were 1% high and 2% for 50 bond lengths, and 1% high and 13% for 53 coordination numbers. No formation energy or thermal conductivity was compared.", "properties": {"density": {"bar": "met", "least_change_taken_as_resolved": "12%"}, "Young's modulus": {"bar": "missed, with an error in a change of 21% (23% among films), against a bar of 11% and 64% for predicting no change", "least_change_taken_as_resolved": "26%"}, "refractive index": {"bar": "missed, with an error in a change of 4.1% among films, against a bar of 3.5% and 19% for predicting no change", "least_change_taken_as_resolved": "7%"}, "dielectric constant κ": {"bar": "missed, with an error in a change of 37% (45% among films), against a bar of 15% and 90% for predicting no change", "least_change_taken_as_resolved": "57%"}, "Tauc gap": {"bar": "missed, with an error in a change of 23%, against a bar of 9% and 39% for predicting no change", "least_change_taken_as_resolved": "26%"}, "mean bond length": {"bar": "missed, with an error in a change of 2.7% among films, against a bar of 2% and 22% for predicting no change", "least_change_taken_as_resolved": "4%"}, "mean coordination number": {"bar": "missed, with an error in a change of 13% (15% among films), against a bar of 10% and 69% for predicting no change", "least_change_taken_as_resolved": "17%"}}}, "atoms_in_the_cell": {"Al": 40, "N": 16, "O": 39, "Sr": 3}, "density_g_per_cm3": 3.269, "youngs_modulus_gpa": 150.092, "mean_coordination": 4.628, "mean_bond_length_angstrom": 1.931, "formation_energy_ev_per_atom": -2.63, "bulk_modulus_gpa": 112.029, "shear_modulus_gpa": 58.781, "failures": [], "structure_from_the_learned_potential": {"cubic_cell_side_angstrom": 10.367, "positions_angstrom": {"Al": [[8.454, 2.198, 3.296], [9.021, 9.6, 2.071], [5.779, 0.422, 6.355], [1.473, 6.469, 4.031], [5.954, 4.109, 7.988], [3.912, 4.258, 2.943], [8.547, 4.224, 5.625], [8.206, 6.456, 0.514], [7.527, 2.032, 7.62], [4.463, 2.854, 6.02], [9.564, 0.187, 9.459], [2.041, 5.693, 1.061], [7.426, 1.516, 0.273], [7.134, 4.046, 1.198], [0.575, 9.71, 7.096], [4.875, 4.803, 0.148], [2.624, 2.872, 0.778], [9.06, 6.96, 5.083], [5.015, 1.993, 9.391], [1.939, 0.804, 8.782], [6.124, 4.403, 4.501], [5.641, 6.276, 2.252], [1.723, 8.338, 9.424], [1.45, 4.083, 6.131], [2.563, 1.176, 5.904], [0.282, 10.288, 4.067], [6.716, 6.792, 6.529], [3.658, 8.922, 7.372], [9.795, 4.852, 2.675], [1.483, 6.764, 6.856], [9.224, 7.704, 8.28], [1.263, 2.397, 3.133], [2.734, 3.803, 8.48], [8.223, 10.075, 5.098], [1.71, 10.158, 1.406], [4.18, 6.529, 8.172], [0.199, 7.631, 1.654], [3.766, 7.939, 2.28], [3.983, 6.734, 5.067], [6.358, 8.434, 4.081]], "N": [[8.867, 0.459, 3.532], [5.583, 8.072, 2.528], [3.851, 6.007, 1.462], [0.648, 8.009, 7.937], [3.094, 2.114, 9.467], [2.699, 2.889, 6.706], [1.543, 1.178, 4.412], [5.634, 2.116, 7.608], [2.379, 10.207, 7.181], [4.209, 4.834, 8.807], [8.768, 7.881, 1.413], [6.29, 3.519, 9.938], [0.51, 9.265, 2.511], [1.179, 9.987, 10.037], [3.283, 7.199, 6.684], [0.782, 6.036, 2.417]], "O": [[7.636, 0.694, 6.5], [6.523, 4.762, 2.699], [1.376, 7.201, 0.32], [1.776, 4.264, 10.337], [5.318, 4.4, 6.265], [8.396, 1.743, 9.143], [8.117, 8.29, 4.378], [0.481, 7.13, 5.352], [6.425, 6.037, 0.576], [9.98, 9.727, 5.641], [5.282, 9.534, 7.466], [2.21, 5.228, 5.023], [7.285, 5.57, 5.396], [8.838, 6.333, 9.272], [9.986, 3.096, 2.957], [4.293, 3.39, 1.323], [5.954, 6.662, 8.065], [6.352, 10.092, 4.688], [7.759, 3.793, 7.332], [8.718, 0.322, 0.708], [7.451, 2.398, 1.828], [3.51, 8.07, 9.054], [4.315, 1.068, 5.5], [10.119, 3.752, 6.22], [3.302, 9.518, 1.728], [1.748, 1.56, 1.616], [2.255, 3.756, 2.647], [2.914, 7.523, 3.818], [7.601, 3.127, 4.564], [8.588, 9.227, 8.811], [5.848, 0.759, 0.027], [4.748, 3.146, 4.124], [9.314, 5.383, 4.263], [4.731, 5.606, 3.922], [8.425, 7.287, 6.75], [8.766, 4.835, 1.178], [0.201, 0.85, 8.074], [1.5, 5.108, 7.675], [5.587, 7.556, 5.398]], "Sr": [[9.737, 4.152, 8.84], [6.19, 8.779, 9.716], [4.829, 0.863, 2.927]]}}, "structure_relaxed_by_dft": {"cubic_cell_side_angstrom": 10.362, "positions_angstrom": {"Al": [[8.444, 2.194, 3.294], [9.016, 9.599, 2.065], [5.772, 0.432, 6.359], [1.481, 6.466, 4.029], [5.948, 4.122, 7.989], [3.913, 4.25, 2.942], [8.543, 4.226, 5.619], [8.202, 6.443, 0.512], [7.527, 2.038, 7.609], [4.461, 2.849, 6.031], [9.566, 0.191, 9.454], [2.04, 5.684, 1.057], [7.426, 1.526, 0.267], [7.127, 4.039, 1.194], [0.565, 9.714, 7.1], [4.877, 4.799, 0.156], [2.626, 2.866, 0.783], [9.066, 6.965, 5.084], [5.019, 1.989, 9.386], [1.937, 0.81, 8.778], [6.115, 4.396, 4.502], [5.64, 6.275, 2.255], [1.726, 8.339, 9.426], [1.457, 4.08, 6.13], [2.549, 1.18, 5.906], [0.277, 10.286, 4.068], [6.719, 6.783, 6.517], [3.662, 8.917, 7.365], [9.786, 4.853, 2.675], [1.483, 6.765, 6.857], [9.222, 7.692, 8.277], [1.25, 2.401, 3.123], [2.733, 3.8, 8.482], [8.214, 10.074, 5.099], [1.702, 10.152, 1.404], [4.183, 6.525, 8.173], [0.199, 7.628, 1.653], [3.765, 7.937, 2.275], [3.982, 6.715, 5.068], [6.352, 8.438, 4.08]], "N": [[8.862, 0.456, 3.53], [5.584, 8.076, 2.517], [3.853, 6.0, 1.457], [0.651, 8.009, 7.939], [3.102, 2.111, 9.465], [2.697, 2.885, 6.725], [1.527, 1.197, 4.416], [5.631, 2.123, 7.594], [2.374, 10.199, 7.18], [4.213, 4.829, 8.806], [8.762, 7.876, 1.405], [6.286, 3.509, 9.934], [0.504, 9.262, 2.513], [1.165, 9.987, 10.025], [3.283, 7.195, 6.684], [0.784, 6.035, 2.417]], "O": [[7.631, 0.695, 6.498], [6.51, 4.754, 2.697], [1.386, 7.202, 0.326], [1.778, 4.257, 10.322], [5.303, 4.404, 6.264], [8.398, 1.748, 9.132], [8.105, 8.288, 4.395], [0.491, 7.127, 5.349], [6.422, 6.013, 0.578], [9.97, 9.73, 5.645], [5.283, 9.529, 7.467], [2.222, 5.221, 5.017], [7.274, 5.558, 5.386], [8.84, 6.315, 9.267], [9.971, 3.097, 2.947], [4.29, 3.391, 1.326], [5.957, 6.648, 8.056], [6.338, 10.097, 4.684], [7.756, 3.801, 7.327], [8.712, 0.324, 0.703], [7.441, 2.391, 1.828], [3.512, 8.067, 9.049], [4.302, 1.064, 5.501], [10.118, 3.753, 6.211], [3.299, 9.517, 1.723], [1.735, 1.559, 1.612], [2.252, 3.755, 2.636], [2.921, 7.522, 3.817], [7.596, 3.121, 4.563], [8.595, 9.223, 8.795], [5.849, 0.754, 0.024], [4.741, 3.137, 4.129], [9.307, 5.388, 4.261], [4.727, 5.595, 3.918], [8.432, 7.262, 6.748], [8.762, 4.829, 1.179], [0.209, 0.877, 8.072], [1.497, 5.108, 7.669], [5.582, 7.549, 5.39]], "Sr": [[9.736, 4.126, 8.841], [6.206, 8.776, 9.724], [4.836, 0.873, 2.909]]}}, "run_times": ["melt and quench on the learned potential PET-MAD-S 1.6 (with VASP's single points, to correct its pressure), 6 runs (98 to 100 atoms): 4,110 to 6,806 s each on 4 vCPUs (AMD EPYC, Intel Xeon).", "r²SCAN+rVV10 relaxation in VASP, 6 runs (98 to 100 atoms): 275 to 511 s each on 16 vCPUs (AMD EPYC, Intel Xeon).", "r²SCAN response to a field in VASP, 4 runs (98 to 100 atoms): 766 to 903 s each on 16 vCPUs (AMD EPYC).", "r²SCAN+rVV10 force constants in VASP, 4 runs (98 to 100 atoms): 467 to 873 s each on 16 vCPUs (AMD EPYC, Intel Xeon).", "r²SCAN+rVV10 elastic constants in VASP, 6 runs (98 to 100 atoms): 464 to 1,446 s each on 16 vCPUs (AMD EPYC, Intel Xeon).", "HSE06 levels in VASP, 4 runs (98 to 100 atoms): 77 to 100 s each on 16 vCPUs (AMD EPYC, Intel Xeon).", "r²SCAN optical spectrum in VASP, 4 runs (98 to 100 atoms): 294 to 561 s each on 16 vCPUs (AMD EPYC, Intel Xeon)."]}